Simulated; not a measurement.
{"formula": "Co2MnSi", "space_group": "P4/mmm", "property": "vacancy", "of": {"defect": "Si vacancy", "ends_as": "Co on Si's site beside a vacancy of Co", "charge": 0}, "method": {"name": "r²SCAN supercell, relaxed in a fixed cell", "program": "dft", "known_error": "In 25 pure metals the vacancy's energy was 0.3 eV from the measured one on average and up to 1.1 eV off; no alloy or metallic compound was checked, and of magnetic compounds only two oxides, whose O vacancies were 0.3 and 0.9 eV too high."}, "notes": ["It is in a ferromagnetic supercell of 64 atoms that repeats every 9.7 Å.", "In the compound the chemical potential of Si is at most its element's, and wherever it is lower, the vacancy costs less by as much.", "The remaining notes are on the crystal's structure and ground state.", "r²SCAN puts the magnetic metals Cr, Fe and Co too low in energy beside many of their compounds, so one that has been made can seem unstable, most of all where that element is among its competing phases.", "r²SCAN can give a metal moments that are too large, or that the real one lacks, and can choose the wrong order."], "values": {"formation_energy_with_its_atom_put_in_its_element_eV": 3.17, "the_same_with_no_atom_moved_eV": 4.24, "element_as": "Si (space group Fd-3m)", "change_of_net_moment_muB": 2.0}, "structure": {"cell": {"a": 3.9, "c": 2.881}, "sites": [["Co", "2e", 0, 0.5, 0.5], ["Mn", "1a", 0, 0, 0], ["Si", "1c", 0.5, 0.5, 0]], "relaxed_in": "r²SCAN", "starting_structure": "a calculated one from the Open Quantum Materials Database"}, "ground_state": {"method": "r²SCAN", "program": "dft", "energy_above_hull_meV_per_atom": 77, "magnetic_order": "ferromagnetic"}, "notes_on_the_results": {"notes": ["Relaxing moves the nearest atoms: 8 Co by between 2.36 Å inwards and 0.01 Å outwards; 4 Mn by 0.01 Å outwards on average; 2 Si by 0.02 Å inwards. One Co atom moves into the empty site and leaves its own, so the defect is an antisite beside a vacancy of Co. The distances that shorten by 0.4 Å or more, to under 3.6 Å, are 1 Co–Co from 2.88 to 2.43 Å, 3 Co–Co from 3.96 to 2.45 Å, 1 Co–Co from 4.85 to 2.48 Å, 2 Co–Mn from 4.59 to 2.82 Å and 1 Co–Si from 4.74 to 2.92 Å.", "A learned potential (PET-OMat) gave DFT its first guess. It also pushed the atoms around this vacancy to look for other minima, and the lowest that it reached in that way led DFT to the form that counts. Such a search can miss a still lower one. Also relaxed: the same site from its first guess, 0.86 eV higher (its largest move is Si's 0.09 Å). That comparison is only on the relaxation's coarser k-points.", "The remaining notes are on the crystal's structure and ground state.", "The crystal lies 77 meV per atom above another structure of this formula, one from the Materials Project in space group Fm-3m."]}, "run_times": {"this_property": ["The learned potential PET-OMat, relaxations of a supercell with a vacancy (63 atoms, 1 defect position): 28 s on 16 vCPUs (AMD EPYC).", "r²SCAN relaxation in a fixed cell, 3 runs (3×3×3 k-mesh, spin-polarised): from 1.7 min (63 atoms, 4 steps) to 6.2 min (63 atoms, 6 steps) on 16 vCPUs (Intel Xeon), summing to 10 min.", "r²SCAN single point, 2 runs (4 atoms, spin-polarised): 8 s (432 k-points) and 24 s (3,072 k-points) on 4 vCPUs (Intel Xeon).", "r²SCAN single point, 2 runs (63 atoms, spin-polarised): 4.3 min (3×3×3 k-mesh) and 12 min (192 k-points) on 16 vCPUs (Intel Xeon).", "Together these used 7.2 vCPU-hours.", "Its runs, timed or not, include those on the perfect crystal, but not any shared ones behind its element's energy."]}}